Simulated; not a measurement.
{"formula": "Mn(CO3)2", "space_group": "R-3", "property": "band gap", "method": {"name": "HSE06, without phonons or spin–orbit coupling", "program": "dft", "known_error": "In our tests on 44 magnetic insulators of 3d metals, HSE06 missed the measured gap, mostly an edge of absorption, by 0.7 eV on average, and was usually too wide."}, "notes": ["The least direct gap is taken within one spin.", "HSE06's band edges were sought on its k-mesh, at points where the ground state's bands lie at or near their edges, and where its own levels pointed to a narrower gap. So a place that symmetry doesn't fix is usually taken from those bands, and is only rough.", "Excitations within a partly filled d shell can absorb light far below this gap.", "Coordinates of k are in the reciprocal axes of the conventional cell.", "The remaining notes are on the crystal's structure and ground state.", "r²SCAN+U+rVV10 can choose the wrong magnetic order, or give one to a crystal that really has none."], "caution": "The crystal's structure or ground state is in some doubt; see the notes after the results.", "structure": {"cell": {"a": 4.545, "c": 15.064}, "sites": [["Mn", "3a", 0, 0, 0], ["C", "6c", 0, 0, 0.262], ["O", "18f", 0.0298, 0.2955, 0.7394]], "relaxed_in": "r²SCAN+U+rVV10 (U = 1.7 eV on Mn)", "starting_structure": "a calculated one from the Alexandria database"}, "values": {"band_gap_eV": 3.22, "gap_type": "indirect, but nearly direct", "valence_top_at": "near k = (0.58, −0.42, 0.67)", "conduction_bottom_at": "zone-boundary point k = (0, 0.5, 1)", "least_direct_gap_eV": 3.24, "least_direct_gap_at": "near k = (0.56, −0.44, 0.67)", "sizes_of_the_largest_moments_within_atomic_spheres_μB": {"Mn": 2.71}}, "ground_state": {"method": "r²SCAN+U+rVV10", "program": "dft", "energy_above_hull_meV_per_atom": 59, "band_gap_eV": 2.13, "magnetic_order": "ferromagnetic", "kind_of_order_is_decided_in_this_method": false}, "notes_on_the_results": {"notes": ["At their nearest, the two edges' k-points lie 0.26 Å⁻¹ apart.", "Both edges belong to the majority spin.", "The remaining notes are on the crystal's structure and ground state.", "Learned potentials relaxed some other structures of this formula and put them higher, and DFT didn't calculate them, so one may still be lower.", "The magnetic order is undecided, since the lowest states are too close to rank with confidence."]}, "run_times": {"this_property": ["HSE06 single point with band energies (9 atoms, 81 k-points, bands at 5 k-points, spin-polarised): 14 s on 16 vCPUs (AMD EPYC)."]}}